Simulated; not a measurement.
{"formula": "WSeS", "space_group": "P-6m2", "property": "point defect", "of": {"defect": "Se on S's site"}, "method": {"name": "HSE06 supercell at one k-point, with the atoms held where r²SCAN+rVV10 left them after a search in PBEsol, and corrected for its size", "program": "VASP 6.6.1, with our DFT code for the band gap and the permittivities, and pydefect 0.10.1 for the correction", "known_error": "This sort of defect wasn't checked systematically, but donors' levels deeper than 0.1 eV were 0.3 eV from measured ones on average, and anion vacancies' 0.5 eV."}, "notes": ["Charges from +2 to −2 were calculated, in a supercell of 54 atoms whose images lie 9.7 Å apart. There, at one mean-value k-point, away from Γ, VASP relaxed 14 defect structures with PBEsol, and then, with r²SCAN+rVV10, the best at each charge that the defect held. A relaxation stops, often at its first step in the second functional, once it is predicted to gain under 4 meV more in the first or 8 meV in the second, and that gain is counted. One that runs out of steps may have up to 50 meV left. The size correction (after Kumagai and Oba) uses a static permittivity of 6.0 to 14.1 by axis.", "An electron that might trap itself beside it wasn't sought. Only the nearest neighbours are listed, so longer bonds may be left out.", "The remaining notes are on the crystal's structure and ground state.", "With spin–orbit coupling a gap in r²SCAN+rVV10 is usually too narrow, so it needn't be nearer the real one than the gap without."], "caution": "The crystal's structure or ground state is in some doubt; see the notes after the results.", "structure": {"cell": {"a": 3.232, "c": 12.826}, "sites": [["W", "1a", 0, 0, 0], ["W", "1d", "1/3", "2/3", 0.5], ["Se", "2g", 0, 0, 0.3682], ["S", "2h", "1/3", "2/3", 0.1203]], "relaxed_in": "r²SCAN+rVV10", "starting_structure": "a calculated one from the Alexandria database"}, "values": {"host_band_gap_eV": 1.18, "stable_charges": [0], "transition_levels": []}, "ground_state": {"method": "r²SCAN+rVV10", "program": "our DFT code", "energy_above_hull_meV_per_atom": 13, "magnetic_order": "none"}, "notes_on_the_results": {"notes": ["VASP then ran HSE06 on one of the defect's structures and on the perfect cell, with the atoms held. Those are the states that were stable in r²SCAN or might become so, and the hybrid hasn't tested any other charge. The valence-band top is the perfect cell's highest level, moved by r²SCAN's step from its k-point to the true top, and the gap of 1.2 eV is HSE06's by our DFT code. These values leave out spin–orbit coupling, which narrows the ground state's gap by 0.11 eV.", "The defect is neutral at every Fermi level, with no level found in the gap. No positive state was found to be stable in the gap. No negative state was found to be stable in the gap.", "Counting from the valence-band top, the study from r²SCAN+rVV10's energies, in the same gap, has no level in the gap.", "At a charge of 0, it has 3 W at 2.54 Å, where S had 3 W at 2.42 Å.", "The remaining notes are on the crystal's structure and ground state.", "The crystal's relaxation began in space group P3m1 with 6 atoms in the primitive cell, and ended within 0.03 Å of the higher symmetry of space group P-6m2.", "At its size, the gap in r²SCAN+rVV10 is typically 20 to 40% too narrow, by our tests, and can be under half the real one."]}, "run_times": {"this_property": ["Our DFT code, r²SCAN single point, 2 runs (6 atoms): 5 s (98 k-points) and 6 s (432 k-points) on 4 vCPUs (AMD EPYC).", "Our DFT code, r²SCAN single point with band energies, 3 runs (6 atoms): from 6 s (243 k-points, bands at 4 k-points) to 14 s (300 k-points, bands at 124 k-points) on 4 vCPUs (AMD EPYC), summing to 28 s.", "Our DFT code, HSE06 single point with band energies (6 atoms, 243 k-points, bands at 1 k-point): 45 s on 16 vCPUs (AMD EPYC).", "Our DFT code, HSE06 single point (6 atoms, 243 k-points): 25 s on 16 vCPUs (AMD EPYC).", "Our DFT code, r²SCAN DFPT Γ-point phonons, permittivity and Born charges with their ground state (6 atoms, 300 k-points, further k-points of its own for the field's response): 20 s on 16 vCPUs (AMD EPYC).", "pydefect, finite-size charge corrections, 14 runs: 2 to 4 s each on 4 vCPUs, summing to 35 s.", "Its runs, timed or not, include those on the perfect crystal, and the semilocal search for the defect's structures."]}}